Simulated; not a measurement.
{"formula": "Nb2Ru3Sn", "space_group": "Cmmm", "property": "band gap", "method": {"name": "HSE06, without phonons or spin–orbit coupling", "program": "dft", "known_error": "In our tests HSE06 closed several narrow gaps, of up to 0.3 eV, and an optical one of 0.75 eV. A zero can also be false where the real crystal has a lower symmetry."}, "values": {"band_gap_eV": 0.0, "band_gap_with_spin_orbit_eV": null}, "structure": {"cell": {"a": 4.359, "b": 13.069, "c": 3.369}, "sites": [["Nb", "4i", 0, 0.3321, 0], ["Ru", "2c", 0.5, 0, 0.5], ["Ru", "4j", 0, 0.1696, 0.5], ["Sn", "2a", 0, 0, 0]], "relaxed_in": "r²SCAN", "starting_structure": "a calculated one from the Alexandria database"}, "ground_state": {"method": "r²SCAN", "program": "dft", "energy_above_hull_meV_per_atom": 116, "band_gap_eV": 0.0, "band_gap_with_spin_orbit_eV": 0.0, "magnetic_order": "none"}, "notes_on_the_results": {"notes": ["HSE06 with spin–orbit coupling wasn't run, since so plain a metal would have no gap with it either."]}, "run_times": {"this_property": ["HSE06 single point with band energies (6 atoms, 144 k-points, bands at 11 k-points): 20 s on 16 vCPUs (AMD EPYC)."]}}